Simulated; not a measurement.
{"formula": "Ba2Ca3Si7", "space_group": "P-62m", "property": "relaxed structure and formation energy", "method": {"name": "r²SCAN", "program": "dft", "known_error": "On alloys and other crystals with few anions or none in our tests, it missed measured formation enthalpies by 0.05 eV per atom and volumes by 1.5% on average. Its competing phases and elements may have used one too. Put on one zero, their energies agreed within 0.13 meV per atom in nine of ten, but about one magnetic run in fifty ended in another state."}, "notes": ["A learned potential took the relaxation's first steps, and DFT finished it. No distortion of lower symmetry was looked for, except any that an order of spins or orbitals brings, so the crystal may be unstable against one.", "The hull is built from a list of measured and predicted phases of these elements, in the same method. Most of those were relaxed by a learned potential and then loosely by DFT, which in a few left the potential's cell as it was.", "The states at the Fermi level are averaged over about 0.1 eV.", "A label such as Si1 counts that element's sites, in the structure's order.", "The formation energy is relative to bcc Ba, fcc Ca and diamond Si.", "Our list of phases has no other structure of this formula, so none was compared."], "values": {"formation_energy_eV_per_atom": -0.53, "energy_above_hull_meV_per_atom": 3, "cohesive_energy_eV_per_atom": 4.11, "band_gap_eV": 0.0, "states_at_fermi_level_per_eV_per_atom": 0.24, "unenhanced_sommerfeld_coefficient_mJ_per_K2_per_mol_of_atoms": 0.57, "density_g_per_cm3": 3.31, "volume_Å3_per_atom": 24.7, "magnetic_order": "none", "dimensions_of_bonding": 3, "is_polar": false, "nearest_neighbours_Å": {"Si–Si": 2.37, "Ca–Si": 3.07, "Ba–Si": 3.45}, "neighbours": {"Ba": "9 Si (3 at 3.45 and 6 at 3.46 Å), 6 Ca at 4.04 Å and 2 Ba at 4.08 Å", "Ca": "9 Si at 3.07 to 3.23 Å, 4 Ca (2 at 3.99 and 2 at 4.08 Å) and 4 Ba at 4.04 Å", "Si1": "3 Si at 2.37 Å and 6 Ca at 3.07 Å", "Si2": "3 Si (1 at 2.37 and 2 at 2.43 Å), 4 Ca at 3.10 Å and 2 Ba at 3.45 Å", "Si3": "2 Si at 2.43 Å (114° apart), 3 Ca (1 at 3.17 and 2 at 3.23 Å) and 4 Ba at 3.46 Å"}, "lowest_mixture_of_other_formulas": [{"formula": "BaSi2", "space_group": "Pnma", "share_of_atoms": 0.5, "formation_energy_eV_per_atom": -0.456, "structure_is_from": "the Materials Project"}, {"formula": "CaSi", "space_group": "Cmcm", "share_of_atoms": 0.5, "formation_energy_eV_per_atom": -0.609, "structure_is_from": "the Materials Project"}], "energy_above_that_mixture_meV_per_atom": 3}, "structure": {"cell": {"a": 9.163, "c": 4.077}, "sites": [["Ba", "2c", "1/3", "2/3", 0], ["Ca", "3g", 0.2511, 0, 0.5], ["Si", "1a", 0, 0, 0], ["Si", "3f", 0.7409, 0, 0], ["Si", "3g", 0.5972, 0, 0.5]], "relaxed_in": "r²SCAN", "before_relaxation": {"source": "a calculated one, made by putting other elements into a structure from the Materials Project or the Crystallography Open Database and relaxing it with the learned potential PET-OMat", "space_group": "P-62m", "cell": {"a": 9.178, "c": 4.068}, "sites": [["Ba", "2c", "1/3", "2/3", 0], ["Ca", "3g", 0.2518, 0, 0.5], ["Si", "1a", 0, 0, 0], ["Si", "3f", 0.7389, 0, 0], ["Si", "3g", 0.5961, 0, 0.5]]}}, "notes_on_the_results": {"notes": ["The relaxed crystal is itself among the listed phases, one from OQMD.", "No moments survive from a start with parallel spins.", "Its electrons could fill whole bands, but these overlap the next by at least 0.78 eV."]}, "run_times": {"relaxation_and_ground_state": ["r²SCAN single point, 4 runs (12 atoms): from 11 s (144 k-points, light settings) to 26 s (432 k-points) on 4 vCPUs (AMD EPYC), summing to 81 s.", "r²SCAN relaxation, 2 runs (12 atoms): 9 s (144 k-points, 5 steps) and 16 s (432 k-points, 4 steps) on 16 vCPUs (AMD EPYC).", "r²SCAN single point with band energies (12 atoms, 250 k-points, bands at 92 k-points): 16 s on 16 vCPUs (AMD EPYC).", "Together these used 16 vCPU-minutes."]}}